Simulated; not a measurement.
{"formula": "LiAcIr2Ga2", "space_group": "P-3m1", "property": "orbital make-up of the electronic states", "method": {"name": "r²SCAN, with Löwdin's projections of the states", "program": "our DFT code", "known_error": "In our tests on 61 crystals, our DFT code and VASP agreed within 0.05 eV on a centre and 1 point on a share nine times in ten, but another choice of orbitals often changes a share by 10 to 60% of itself, and typically moves a centre by 0.1 eV, or by 0.3 for an early metal's d and 0.7 for a metal's p."}, "notes": ["Our DFT code projects the states on free atoms' orbitals, made orthogonal by Löwdin's method, and our own script averages over energy, so counts and shares are approximate.", "A shell's centre is the mean energy of the middle 80% of its filled states, over all its element's atoms, and its marks are the means around their 10% and 90% points. Its count includes its share of the bonds, so a formally empty shell has one too.", "Energies are from the Fermi level, and states are counted down to −12 eV, or −17 for Ac 6d, Ga 4s and Ga 4p. A shell may have gaps between its marks, so its centre is a mean and needn't be a level. Weight in a distant band can pull a mark far out, and the centre too.", "Densities of states are of both spins, and are converged to about 5%, except beside narrow peaks and in dips. Those at the Fermi level are averaged over about 0.1 eV, so beside a steep edge they take in its tail.", "The rest of the states lies in shells that aren't named, such as most elements' outer s, or in no orbital, as between the atoms. Most metals' empty p shells aren't projected on, so their neighbours' counts and shares take in part of that weight.", "The d shell of Ac is wide enough to take in part of the neighbours' states, so its weight in the filled states and at the Fermi level can be too high.", "The f shell of Ac is empty in the free atom, so its count is mixed in from other states, and its weight in the filled states and at the Fermi level depends much on the projection.", "These states are calculated without spin–orbit coupling, which would split Ir 5d."], "values": {"filled_shells": {"Ac 6d": {"electrons_per_atom": 2.1, "centre_eV": -2.57, "lower_mark_eV": -6.6, "upper_mark_eV": -0.6}, "Ac 5f": {"electrons_per_atom": 0.4, "centre_eV": -2.3, "lower_mark_eV": -6.3, "upper_mark_eV": -0.4}, "Ir 5d": {"electrons_per_atom": 8.2, "centre_eV": -2.34, "lower_mark_eV": -4.0, "upper_mark_eV": -1.2}, "Ga 4s": {"electrons_per_atom": 1.2, "centre_eV": -6.89, "lower_mark_eV": -8.7, "upper_mark_eV": -2.5}, "Ga 4p": {"electrons_per_atom": 2.1, "centre_eV": -3.38, "lower_mark_eV": -6.7, "upper_mark_eV": -0.8}}, "states_at_the_fermi_level_per_eV_per_atom": 0.33, "mean_states_per_eV_per_atom_in_ranges_from_the_fermi_level": {"−1.5 to 0 eV": 0.52, "−0.3 to 0 eV": 0.37, "0 to 0.3 eV": 0.33, "0 to 1.5 eV": 0.45}, "shares_at_the_fermi_level_percent": {"Ga 4p": 32, "Ir 5d": 31, "Ac 6d": 16, "Ac 5f": 5, "Ga 4s": 4, "the rest": 12}, "states_at_the_fermi_level_per_eV_per_atom_of_its_element": {"Ac 6d": 0.31, "Ac 5f": 0.098, "Ir 5d": 0.31, "Ga 4s": 0.039, "Ga 4p": 0.32}}, "structure": {"cell": {"a": 4.301, "c": 7.167}, "sites": [["Li", "1a", 0, 0, 0], ["Ac", "1b", 0, 0, 0.5], ["Ir", "2d", "1/3", "2/3", 0.2023], ["Ga", "2d", "1/3", "2/3", 0.8421]], "relaxed_in": "r²SCAN", "starting_structure": "a calculated one from the Alexandria database"}, "ground_state": {"method": "r²SCAN", "program": "our DFT code", "energy_above_hull_meV_per_atom": 0, "magnetic_order": "none"}, "notes_on_the_results": {"notes": ["Within 1.5 eV of the Fermi level the density of states, per eV and atom and averaged over about 0.1 eV, is highest (1.21) at the lower end of that range. Within 1.5 eV of the Fermi level it is lowest (0.33) at the Fermi level."]}, "run_times": {"this_property": ["Our DFT code, r²SCAN single point with density of states (6 atoms, 500 k-points, 2,916-point k-mesh for the density of states): 16 s on 16 vCPUs (Intel Xeon)."]}}